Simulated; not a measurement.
{"formula": "Rb5SbO4Br2", "space_group": "Amm2", "property": "refractive index and optical absorption", "method": {"name": "r²SCAN+rVV10 by independent particles, moved to HSE06's gap, without excitons, local fields, phonons or spin–orbit coupling", "program": "dft", "known_error": "In our tests on 54 crystals with direct gaps over 1.2 eV, it missed the refractive index measured below the gap by 3% on average, while Abbe numbers were about a quarter too high, and absorption near the edge was often only half the measured."}, "notes": ["If p, d or f levels of Sb form a band edge, spin–orbit coupling mixes them, which can brighten a weak or forbidden transition, though not one that parity forbids, and can shrink the spread between polarisations.", "The onsets share the error of HSE06's gap. In our tests on 31 oxides and halides of Zn, Cd, Ga, In, Ge, Sn or Sb, HSE06's gap was nearly always narrower than the measured one, by 0.55 eV on average.", "The remaining notes are on the crystal's structure and ground state.", "The gap in r²SCAN+rVV10 is typically 20 to 30% too narrow, by our tests."], "caution": "Some of these results are doubtful; see the notes after them.", "values": {"refractive_index_at_long_wavelengths": 1.66, "electronic_permittivity": 2.77, "refractive_index_at_589_nm": 1.69, "refractive_index_at_589_nm_by_polarisation": {"along a": 1.69, "along b": 1.68, "along c": 1.7}, "birefringence_at_long_wavelengths": 0.01, "birefringence_at_589_nm": 0.01, "abbe_number": 33, "onset_of_direct_absorption_at_1_per_μm_eV": 4.34, "onset_above_band_gap_eV": 0.48, "onset_of_direct_absorption_at_10_per_μm_eV": 5.13, "direct_absorption_at_589_nm_per_μm": 0, "efficiency_of_an_ideal_solar_cell_0.5_μm_thick_by_direct_absorption_percent": 0.0}, "structure": {"cell": {"a": 8.904, "b": 10.607, "c": 6.793}, "sites": [["Rb", "2a", 0, 0, 0], ["Rb", "8f", 0.301, 0.1785, 0.3423], ["Sb", "2b", 0.5, 0, 0.8542], ["O", "4c", 0.3302, 0, 0.0224], ["O", "4e", 0.5, 0.1429, 0.6864], ["Br", "4d", 0, 0.1823, 0.6128]], "relaxed_in": "r²SCAN+rVV10", "starting_structure": "a calculated one from the Alexandria database"}, "ground_state": {"method": "r²SCAN+rVV10", "program": "dft", "energy_above_hull_meV_per_atom": 67, "magnetic_order": "none"}, "notes_on_the_results": {"notes": ["Every transition is moved up by 0.82 eV, which makes the least direct gap 3.96 eV, as in HSE06. The band gap in HSE06 is 3.86 eV, and without phonons nothing is absorbed between the two.", "The transition across r²SCAN+rVV10's least direct gap, at Γ, is weak: its Kane energy 2|p|²/m is 0.34 eV, as a mean over polarisations (0.00 along a, 0.00 along b and 1.0 along c). The first transition at that point whose mean Kane energy is 1 eV or more lies 0.82 eV higher.", "Direct absorption that is under 1 per μm, but can still matter in a thick piece, begins at the least direct gap of 3.96 eV.", "Some polarisation reaches 1 per μm at 4.02 eV, and at 4.47 eV all of them do, a spread of 0.45 eV. By axis, it is first reached at 4.47 eV along a, 4.37 eV along b and 4.02 eV along c. In between, the strongest absorption falls back to 1.5 per μm, at 4.46 eV.", "Up to 11 eV, the mean ε₂, smoothed by 0.1 eV, has peaks of 1.7 at 5.9 eV, 3.0 at 8.2 eV and 2.9 at 9.8 eV.", "Spin–orbit coupling, which is left out, narrows the least direct gap by 0.07 eV, and may move the onsets by as much."]}, "run_times": {"this_property": ["HSE06 single point with band energies (12 atoms, 3×3×3 k-mesh, bands at 5 k-points): 7 s on 16 vCPUs (AMD EPYC).", "r²SCAN+rVV10 single point with independent-particle optics (12 atoms, 48 k-points, 24-point k-mesh for the optics, 107 bands, k·p interpolation between the k-points): 78 s on 4 vCPUs (Intel Xeon).", "r²SCAN+rVV10 single point with independent-particle optics (12 atoms, 48 k-points, 1 k-point for the optics, 26 empty bands): 75 s on 4 vCPUs (Intel Xeon).", "Together these used 12 vCPU-minutes."]}}